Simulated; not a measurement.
{"formula": "Ba3Pt4Ga2", "space_group": "C2/m", "property": "electric field gradients and quadrupole couplings", "method": {"name": "r²SCAN", "program": "dft", "known_error": "These runs use's own PAW data, which differ from the ground state's."}, "notes": ["The gradients are for atoms at rest. Vzz is the tensor's principal value of largest size. A coupling is the size of eQVzz/h, for the isotope's tabulated quadrupole moment Q (Stone, IAEA, INDC(NDS)-0833, 2021). A site's number counts its element's sites in the structure's order.", "Spin–orbit coupling is left out, which can move the gradients at and beside Pt. In our tests it moved some heavy elements' by next to nothing, and Bi's in Bi₂Se₃ by over half."], "caution": "Some of these results are doubtful; see the notes after them.", "structure": {"cell": {"a": 12.187, "b": 4.429, "c": 9.189, "beta": 110.47}, "sites": [["Ba", "2a", 0, 0, 0], ["Ba", "4i", 0.3806, 0, 0.3123], ["Pt", "4i", 0.165, 0, 0.4263], ["Pt", "4i", 0.2764, 0, 0.9273], ["Ga", "4i", 0.337, 0, 0.6947]], "relaxed_in": "r²SCAN", "starting_structure": "a calculated one from the Alexandria database"}, "values": {"sites": {"Ba1": {"Vzz_1e21_V_per_m2": -13.4, "asymmetry": 0.18, "isotope": "137Ba", "quadrupole_coupling_size_MHz": 76.4, "highest_NQR_line_MHz": 38.4}, "Ba2": {"Vzz_1e21_V_per_m2": -6.26, "asymmetry": 0.69, "isotope": "137Ba", "quadrupole_coupling_size_MHz": 35.7, "highest_NQR_line_MHz": 19.2}, "Pt1": {"Vzz_1e21_V_per_m2": 30.4, "asymmetry": 0.13, "Vzz_axis": "at 68° to its shortest bond (to Ga)"}, "Pt2": {"Vzz_1e21_V_per_m2": 24.3, "asymmetry": 0.19, "Vzz_axis": "at 81° to its shortest bond (to Ga)"}, "Ga": {"Vzz_1e21_V_per_m2": 6.86, "asymmetry": 0.11, "isotope": "69Ga", "quadrupole_coupling_size_MHz": 28.4, "highest_NQR_line_MHz": 14.2}}}, "ground_state": {"method": "r²SCAN", "program": "dft", "energy_above_hull_meV_per_atom": 44, "magnetic_order": "none"}, "notes_on_the_results": {"notes": ["By Löwdin's projections in the DFT code, Pt1's d orbitals hold 9.10 electrons, and dxy + dx²−y² − (dxz + dyz)/2 − dz² is −0.14, with z along the axis of Vzz; Pt2's d orbitals hold 9.15 electrons, and dxy + dx²−y² − (dxz + dyz)/2 − dz² is −0.08, with z along the axis of Vzz. These counts move charge from anions to cations, so they compare only between sites with like neighbours, and to about 0.03 electron. A positive imbalance makes Vzz more positive, but uneven p orbitals, which aren't counted, often outweigh it.", "The gradient at Pt1 and Pt2 is what is left of large parts that cancel.", "At Ba1, Ba2 and Ga, a coarser mesh of k-points may change the gradient by up to a quarter, or by 0.04 × 10²¹ V/m² where it is small.", "We haven't compared a gradient at Pt1 and Pt2 with measurement, so the known error doesn't cover it."]}, "run_times": {"this_property": ["r²SCAN single point with electric field gradients (9 atoms, 1,920 k-points): 27 s on 16 vCPUs (AMD EPYC).", "r²SCAN single point with electric field gradients on a coarser k-mesh as a check (9 atoms, 945 k-points): 99 s on 4 vCPUs (Intel Xeon).", "r²SCAN single point (9 atoms, 480 k-points): 20 s on 16 vCPUs (AMD EPYC).", "Together these used 19 vCPU-minutes."]}}